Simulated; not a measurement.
{"step": "cyclo[C(CH3)(SiH)CHCHCHCH]* → cyclo[C(CH3)(Si)CHCHCHCH]* + H*", "face": "PtSi(011)", "about": "Part of a network of reactions for the thermal atomic layer deposition of PtSi on itself. The slab was cut from the crystal at rev-vdW-DF2's lattice (a = 5.657, b = 3.626, c = 5.967 Å), and is 8.2 Å thick, with its lowest 50% of atoms held and Si outermost. In rev-vdW-DF2 it had the lowest surface energy of 37 endings of 9 low-index faces that aren't polar, each in its smallest cell, at chemical potentials midway between those of the film's equilibria with its two neighbouring solids. In rev-vdW-DF2's tests of this slab with Cl, CO and an adatom, a finer k-mesh than the energies' moved an energy of adsorption by up to 0.02 eV (1.4%), and more held layers by 0.11 eV (9.7%), where the percentages are of those energies' mean size.", "method": "Plane-wave PAW DFT in our DFT code. rev-vdW-DF2 made the structures and vibrations, from starts that learned potentials proposed, and r²SCAN+rVV10, optB88-vdW and RPBE are single points on those structures. optB88-vdW is close kin to rev-vdW-DF2, so their agreement shows little, and RPBE has no dispersion, so it binds large fragments too weakly. A star marks what is adsorbed. Each fragment is alone in its cell on a clean face, where a film that grows is crowded and rough. Energies are electronic, with no zero-point energy unless they say so. The slab is Pt48Si48, with its lowest 48 atoms held, in a cell of 1.58 nm² by 25 Å, with a dipole correction. Its k-mesh is 2×2 shifted for structures and 2×2 shifted for energies, which are extrapolated from a Gaussian smearing of 0.2 eV. Each energy had a search for lower electronic states. rev-vdW-DF2's also tested for a magnet, and the other methods have spin only where it found one. Wavenumbers are with the slab held still, so by the reduced mass the stretch of a bond to one of its atoms is too low, by up to about half where that atom is much the lighter. Reactants and products are each at their lowest found, and apart, from runs that aren't among those timed here. Atoms count as bonded within 1.22 times the sum of their covalent radii plus 0.1 Å, and hollows of different stacking aren't told apart.", "search": "The learned potential PET-MAD began 18 scans and 40 guesses with the bonds half made, and refined the lowest, which it also tried at 24 other places. Another learned potential climbed from 32 copies of the lowest tops. DFT tried 1 of the lowest paths, and a lower one may exist. Moves between sites and conformers are taken to be faster than the step. One calculator jumped between all these structures, which is the likely cause of any warning on its trajectory's energy.", "known_errors": ["Against 15 barriers of small molecules on Ru, Rh, Ir and NiAl, derived from measurements (three are those of functionals that match molecular beams, one of them RPBE), the mean absolute error was 0.41 eV (46% of the mean size) in rev-vdW-DF2, 0.50 (55%) in r²SCAN+rVV10, 0.35 (39%) in optB88-vdW and 0.16 (18%) in RPBE. On average rev-vdW-DF2 put the 7 from the gas 0.56 eV (77%) too low, the 5 splittings on the surface 0.29 eV (31%) too low and the 3 recombinations 0.28 eV (22%) too high. In rev-vdW-DF2, 29 differences between them of over 0.2 eV (0.87 on average) were 58% off, and 86% had the right sign. So rev-vdW-DF2 missed our pass mark (0.2 eV and 25%, with differences under 50% off and 85% right in sign). RPBE met it. Trends between faces are barely tested. No measured case had a halogen, a precursor or a large ligand, or was on Mo or a silicide.", "A random 162 steps were searched again on PET-MAD alone, about three times as hard and from another seed. In rev-vdW-DF2 its top was over 0.1 eV lower (about 14% of a typical barrier) in 24, and that much higher in 11. Only 10 of the lower ones were converged saddles that lead to the products, and those were at most 0.5 eV lower.", "As a test of the program alone, VASP made r²SCAN+rVV10 single points on the same structures for 1099 steps of smaller fragments without spin. Its barriers differed from our DFT code's by a mean 0.004 eV (0.6% of their mean size), and by at most 0.03."], "outcome": "The top is a saddle that was converged on DFT's forces, with a negative curvature along its mode. DFT relaxations from its two sides gave the structures before and after it. Those could stop at 0.05 eV/Å, so either may be a shelf and no true minimum.", "top_above_the_reactants_eV": {"rev-vdW-DF2": 0.45, "r²SCAN+rVV10": 0.49, "optB88-vdW": 0.52, "RPBE": 0.33, "range": "0.19 eV, 42% of their mean size (0.07 eV without RPBE)"}, "reaction_energy_eV": {"rev-vdW-DF2": -0.28, "r²SCAN+rVV10": -0.36, "optB88-vdW": -0.24, "RPBE": -0.49, "range": "0.25 eV, 73% of their mean size (0.12 eV without RPBE)", "signs": "agree"}, "rates": {"about": "By transition-state theory, at kT/h over the highest in free energy of the top and the two sides, with no tunnelling, diffusion or count of equivalent paths. Where two fragments meet, a constant is per site, and is to be multiplied by both coverages. The adsorbate's atoms vibrate harmonically on a rigid slab, with imaginary modes and those under 50 cm⁻¹ raised to that, which understates the entropy of what is loosely bound.", "°C": [200, 300, 400], "forward": {"rev-vdW-DF2_zero_point_change_to_the_top_eV": -0.1, "rev-vdW-DF2_prefactor_over_the_top_at_300_°C_per_s": "1.2e+13", "log10_rate_constant_per_s": {"rev-vdW-DF2": [9.3, 10.1, 10.6], "r²SCAN+rVV10": [8.9, 9.7, 10.2], "optB88-vdW": [8.5, 9.4, 10.0], "RPBE": [10.5, 11.0, 11.4], "range": [2.0, 1.6, 1.4], "range_without_RPBE": [0.8, 0.7, 0.6]}}, "backward": {"rev-vdW-DF2_zero_point_change_to_the_top_eV": -0.08, "rev-vdW-DF2_prefactor_over_the_top_at_300_°C_per_s": "8.4e+12", "log10_rate_constant_per_s": {"rev-vdW-DF2": [6.0, 7.2, 8.1], "r²SCAN+rVV10": [4.8, 6.2, 7.3], "optB88-vdW": [5.7, 7.0, 7.9], "RPBE": [5.0, 6.4, 7.4], "range": [1.2, 1.0, 0.8], "range_without_RPBE": [1.2, 1.0, 0.8]}}}, "in_rev-vdW-DF2": {"apart": {"cyclo[C(CH3)(SiH)CHCHCHCH]*": "Si to 2 Pt; C to 1 Si (×2)", "cyclo[C(CH3)(Si)CHCHCHCH]*": "Si to 3 Pt and 2 Si; C to 1 Si (×2)", "H*": "H to 1 Si"}, "along_the_path": {"before": {"eV_against_the_top_on_the_structures_mesh": -0.44, "parting_Si6–H7_Å": 1.51, "bonded": "Si to 2 Pt; C to 1 Si (×2)"}, "top": {"eV_against_the_top_on_the_structures_mesh": 0.0, "parting_Si6–H7_Å": 1.81, "bonded": "Si to 3 Pt and 2 Si; H to 1 Si; C to 1 Si (×2)"}, "after": {"eV_against_the_top_on_the_structures_mesh": -0.54, "parting_Si6–H7_Å": 3.19, "bonded": "Si to 3 Pt and 1 Si; H to 1 Si; C to 1 Si (×2)"}}, "at_the_top": {"bonds_to_the_slab_Å": {"Si6–Pt(s)": [2.45, 2.6, 2.63], "Si6–Si(s)": [2.81, 2.9], "H7–Si(s)": [1.72], "C8–Si(s)": [1.97], "C14–Si(s)": [1.97]}, "own_bonds_Å": {"C1–C5": 1.54, "C5–Si6": 1.95, "Si6–H7": 1.81, "C5–C8": 1.57, "C8–C10": 1.5, "C10–C12": 1.35, "C5–C14": 1.57, "C12–C14": 1.5}, "bader_charge_e": -0.77, "bader_charges_e": {"C1": 0.02, "C5": -0.55, "Si6": 1.35, "C8": -0.57, "C10": -0.05, "C12": -0.04, "C14": -0.58}, "work_function_eV": {"clean": 5.07, "with_it": 4.48}, "d_band_centre_of_the_bonded_atoms_when_clean_eV": -3.44, "largest_move_of_a_slab_atom_Å": 0.28, "wavenumbers_cm-1": "661i 97 131 142 183 207 221 269 289 311 342 380 433 605 647 650 727 738 755 800 884 906 953 963 997 1030 1046 1083 1093 1101 1182 1191 1217 1302 1350 1432 1444 1561 2924 2949 2968 2992 2996 3086 3106", "structure_Å": "C1 0.00 0.00 3.36; H2 -0.77 0.11 4.14; H3 0.79 0.74 3.55; H4 0.44 -1.00 3.46; C5 -0.62 0.19 1.97; Si6 0.79 0.14 0.62; H7 2.48 0.00 1.24; C8 -1.82 -0.80 1.79; H9 -1.65 -1.77 2.29; C10 -2.98 0.00 2.33; H11 -3.95 -0.44 2.56; C12 -2.70 1.32 2.35; H13 -3.40 2.11 2.62; C14 -1.31 1.59 1.86; H15 -0.76 2.37 2.42; Si(s) 1.82 0.26 -2.00; Pt(s) -0.61 -0.02 -1.38; Pt(s) 1.53 -1.94 -0.83; Pt(s) 0.99 2.31 -0.79; Si(s) 3.52 -0.68 0.05; Si(s) -2.41 -1.13 -0.07; Si(s) -1.35 2.17 -0.02"}}, "run_times": ["a search for a fragment's poses with the learned potential PET-MAD (111 atoms): 1,155 s on 16 vCPUs (Intel Xeon).", "a search for a step's saddles with the learned potential PET-MAD (111 atoms): 1,214 s on 16 vCPUs (Intel Xeon).", "rev-vdW-DF2 search for a saddle and its ends in our DFT code, with the learned potential PET-MAD choosing the steps (111 atoms): 754 s on 16 vCPUs (Intel Xeon).", "rev-vdW-DF2 relaxation of a slab in our DFT code (96 atoms): 43 s on 16 vCPUs (AMD EPYC).", "rev-vdW-DF2 single point on a slab in our DFT code, with a search for lower electronic states, 3 runs (96 to 111 atoms): 25 to 407 s each on 16 vCPUs (AMD EPYC, Intel Xeon).", "r²SCAN+rVV10 single point on a slab in our DFT code, with a search for lower electronic states, 2 runs (96 to 111 atoms): 137 to 152 s each on 16 vCPUs (AMD EPYC).", "optB88-vdW single point on a slab in our DFT code, with a search for lower electronic states, 2 runs (96 to 111 atoms): 42 to 134 s each on 16 vCPUs (AMD EPYC, Intel Xeon).", "RPBE single point on a slab in our DFT code, with a search for lower electronic states, 2 runs (96 to 111 atoms): 25 to 78 s each on 16 vCPUs (AMD EPYC, Intel Xeon).", "searches for saddles and their ends with a learned potential, and not DFT (111 atoms): 17 s on one shared H100.", "rev-vdW-DF2 force constants of an adsorbate by finite differences in our DFT code, 3 runs (111 atoms): 589 to 1,949 s each on 16 vCPUs (AMD EPYC, Intel Xeon)."]}